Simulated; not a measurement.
{"property": "core-level binding energies and their shifts (XPS)", "surface": "bare RuAl(110)", "species": "CO2 (carbon dioxide), adsorbed whole. Its C is bonded to 1 Ru of the surface; 2 of its O are each bonded to 1 Ru of the surface.", "structure_from": "r²SCAN+rVV10 in our DFT code relaxed it, after a search with a learned potential. It's the lowest structure found in which the adsorbate stays whole, and its reactions, which may lead lower, weren't searched for. In that functional it lies at -0.80 eV from the clean slab and the free adsorbate.", "series": ["Core levels after adsorption of oxidants on bare RuAl(110), changing the oxidant", "Core levels after adsorption of CO2 on bare silicides and aluminides, changing the compound"], "slab": "The slab was cut from the bulk crystal, with 4 atomic layers. The lowest 2 are held at the bulk's places. Here its cell has 32 Ru, 32 Al, 2 O and C in all, on 1.00 nm², which makes 1.00 of the added species per nm².", "definition": "A binding energy is the energy that takes one electron out of that atom's core shell, with the other electrons relaxed and the nuclei held, as in the main line of an X-ray photoelectron spectrum (XPS). It counts from the Fermi level. For a shift from a gas, the clean face's work function is added. A shift is this line less the other, so that a positive one is a higher binding energy. Its initial-state part is the change in the depth of the shell's Kohn–Sham level without a hole, and its final-state part is the rest, which is negative where the hole is better screened. Satellites, multiplets and vibrations are left out.", "method": "Plane-wave PAW DFT in VASP 6.6.1, in r²SCAN, RPBE and PBEsol, all on that one structure, with a cutoff of 450 eV, real-space projectors, Gaussian smearing of 0.15 eV, a Γ-centred 3×3 mesh, and the Coulomb kernel cut off across the vacuum. The PAW files are Ru, Al_GW, O and C. Each energy is the difference of two self-consistent total energies, with and without the hole (ΔSCF). The hole is spherical and has no spin, and the rest of the core is frozen. The runs have no spin. The electron goes to the Fermi level. Our own classical correction, for a charge and its mirror image with the calculated dipole, takes out the repulsion of the hole's periodic images. Charges are Bader's, from critic2, and count the hole's own. They're only a rough guide to a shift, since a hole makes its atom's basin swell, and the border between two atoms of one element moves easily. So a species' gain of Bader electrons overstates what the hole draws from the slab, most of all where its atom is bonded to the surface. A bond here is a distance within about 0.4 Å of the sum of two covalent radii.", "scale": "The calculation gives only differences, so each functional is made to match one measured line of each element, which no shift depends on: O 1s at 539.9 eV in H2O gas (as given by Ozaki et al., 2016); C 1s at 290.84 eV in CH4 gas (as given by Wang and Chong, 2025); Ru 3d5/2 at 280 eV from the Fermi level in ruthenium (as given by the X-Ray Data Booklet); Al 2p3/2 at 72.7 eV from the Fermi level in aluminium (as given by Preobrajenski et al., 2021).", "known_errors": "Our lab check was on faces of metals, clean and with atoms or small molecules. r²SCAN missed 19 measured shifts of the substrate's own top atoms by 0.07 eV on average, or 20% of their mean size (RPBE by 0.06 eV and PBEsol by 0.06 eV), and by 0.1 at most, and had the right sign in 15 of the 15 of 0.2 eV or more. It missed 34 binding energies by 0.20 eV on average, or 0.05% (RPBE by 0.26 eV and PBEsol by 0.27 eV), and by 0.7 at most. In a change of those from one species or surface to another it missed by 0.29 eV, or 23% of the changes' mean size. That met our own marks. It had no case like this one, with such a species on this sort of substrate, so these values' errors may be larger. The scale of Ru and Al is set in a metallic crystal, and carries over to other materials less well. On such scales r²SCAN's binding energies of gases were off from measurements by -0.1 to +0.1 eV for Sn, -1.2 to -0.3 eV for Ti, -1.1 to -0.3 eV for Cr, +0.3 to +0.4 eV for Fe and +0.2 to +0.9 eV for Co (at most 0.3%), and no other element was tested. A distance between such a line and another element's has that error too, and shifts between like compounds should be surer. On the molecules by which we chose the PAW files, r²SCAN's shifts differed on average from those of all-electron PySCF, whose whole core relaxes, by 0.03 eV for O (2%; 8 molecules; 0.05 eV in the final-state part alone), 0.05 eV for C (1%; 10 molecules; 0.03 eV in the final-state part alone), 0.34 eV for Ru (5%; 3 molecules; 0.07 eV in the final-state part alone) and 0.15 eV for Al (6%; 6 molecules; 0.09 eV in the final-state part alone). In tests on Al, Cu or Ru, a line moved by 0.02 eV on average and 0.07 at most with the holes twice as far apart, at the same coverage (6 holes, in PBEsol); by 0.01 eV on average and 0.02 at most with a finer k-mesh (6 holes, in PBEsol); by 0.04 eV on average and 0.14 at most with a cutoff of 600 eV and exact projectors (6 holes, in r²SCAN). At the top of a tall species the holes' distance moved one by 0.11 eV. No thicker slab of a metal was tested. No shift of a surface species from a free molecule was checked against measurements, and such a one also has the error of the face's vacuum level. The lines are for this coverage, and include the field of the species in the other cells. In three PBEsol tests outside metals, a quarter of the coverage moved a line by 0.14 to 0.37 eV, or 14 to 27% of the species' change to the vacuum level. A line also depends on its structure: bonds 0.02 Å shorter moved one molecule's Hf 4f by 0.22 eV.", "substrate": {"about": "Its own lines are of a hole in a supercell of 128 atoms of the bulk crystal, at the slab's calculated lattice. The scales' crystals have lattices of their own, so even a pure metal's line can differ a little from the one that sets its scale.", "binding_energy_eV": {"Ru 3d5/2": {"r²SCAN": 278.67, "RPBE": 278.71, "PBEsol": 278.68}, "Al 2p3/2": {"r²SCAN": 71.62, "RPBE": 71.71, "PBEsol": 71.67}}, "clean_face's_work_function_eV": {"r²SCAN": 4.75, "RPBE": 4.58, "PBEsol": 4.8}, "work_function_with_the_species_in_r²SCAN_eV": 5.23}, "lines": [{"line": "O 1s", "atom": "O1", "which_is": "O in CO2, bonded to C, and to Ru of the surface", "atoms_like_it_with_itself": 2, "bond_lengths_ang": {"C": [1.23], "surface Ru": [2.3]}, "height_over_the_clean_face's_outermost_heavy_atom_ang": 2.5, "binding_energy_eV": {"r²SCAN": 530.71, "RPBE": 530.75, "PBEsol": 530.89}, "shifts": [{"from": "free CO2's O bonded to C", "eV": {"r²SCAN": -5.98, "RPBE": -5.92, "PBEsol": -5.74}, "initial-state_part_in_r²SCAN_eV": -1.1, "final-state_part_in_r²SCAN_eV": -4.88}], "in_r²SCAN": {"bader_charge_without_and_with_the_hole_e": [-1.09, -0.73], "species'_gain_of_bader_electrons_with_the_hole": 0.76, "correction_for_the_hole's_images_already_included_eV": -0.01}}, {"line": "C 1s", "atom": "C2", "which_is": "C in CO2, bonded to 2 O, and to Ru of the surface", "atoms_like_it_with_itself": 1, "bond_lengths_ang": {"O": [1.23, 1.24], "surface Ru": [2.03]}, "height_over_the_clean_face's_outermost_heavy_atom_ang": 1.9, "binding_energy_eV": {"r²SCAN": 286.98, "RPBE": 286.85, "PBEsol": 287.02}, "shifts": [{"from": "free CO2's C bonded to 2 O", "eV": {"r²SCAN": -5.9, "RPBE": -5.73, "PBEsol": -5.56}, "initial-state_part_in_r²SCAN_eV": -0.89, "final-state_part_in_r²SCAN_eV": -5.01}], "in_r²SCAN": {"bader_charge_without_and_with_the_hole_e": [1.58, 0.49], "species'_gain_of_bader_electrons_with_the_hole": 0.92, "correction_for_the_hole's_images_already_included_eV": 0.0}}, {"line": "Ru 3d5/2", "atom": "Ru3", "which_is": "surface Ru bonded to 6 Al and 4 Ru, and to C and O of the species", "atoms_like_it_with_itself": 1, "bond_lengths_ang": {"Al": [2.61, 2.61, 2.61, 2.61, 2.68, 2.73], "Ru": [2.97, 2.98, 3.09, 3.1], "species C": [2.03], "species O": [2.3]}, "height_over_the_clean_face's_outermost_heavy_atom_ang": 0.2, "binding_energy_eV": {"r²SCAN": 279.12, "RPBE": 279.12, "PBEsol": 279.1}, "shifts": [{"from": "the substrate's own line", "eV": {"r²SCAN": 0.45, "RPBE": 0.41, "PBEsol": 0.41}, "initial-state_part_in_r²SCAN_eV": 0.49, "final-state_part_in_r²SCAN_eV": -0.04}], "in_r²SCAN": {"bader_charge_without_and_with_the_hole_e": [-1.33, -1.25], "correction_for_the_hole's_images_already_included_eV": 0.0}}, {"line": "Ru 3d5/2", "atom": "Ru4", "which_is": "surface Ru bonded to 6 Al and 4 Ru, and to O of the species", "atoms_like_it_with_itself": 1, "bond_lengths_ang": {"Al": [2.57, 2.57, 2.61, 2.63, 2.63, 2.66], "Ru": [2.96, 2.97, 3.05, 3.05], "species O": [2.18]}, "height_over_the_clean_face's_outermost_heavy_atom_ang": 0.1, "binding_energy_eV": {"r²SCAN": 278.87, "RPBE": 278.88, "PBEsol": 278.88}, "shifts": [{"from": "the substrate's own line", "eV": {"r²SCAN": 0.2, "RPBE": 0.18, "PBEsol": 0.19}, "initial-state_part_in_r²SCAN_eV": 0.34, "final-state_part_in_r²SCAN_eV": -0.14}], "in_r²SCAN": {"bader_charge_without_and_with_the_hole_e": [-1.36, -1.25], "correction_for_the_hole's_images_already_included_eV": 0.0}}], "agreement_of_the_functionals": {"shifts_whose_sign_they_agree_on": 4, "shifts_whose_sign_they_disagree_on": 0, "their_mean_span": "0.16 eV, or 5% of the shifts' mean size"}, "clean_face's_top_atoms'_binding_energies_in_r²SCAN_eV": ["Ru bonded to 6 Al and 4 Ru, 0.0 Å deep: 278.53", "Ru bonded to 8 Al and 6 Ru, 2.1 Å deep: 278.81"], "structure": {"about": "In Å, with z along the outward normal. The atoms with lines are numbered, and the rest of the species and the slab's nearest atoms follow.", "cell_ang": [[11.907, 0.0, 0.0], [-5.954, 8.42, 0.0], [0.0, 0.0, 19.0]], "atoms": ["O1 0.00 0.00 0.00", "C2 -1.08 0.01 -0.60", "Ru3 0.04 0.01 -2.30", "Ru4 -2.93 0.01 -2.38", "O -2.28 0.02 -0.30", "Al -4.40 -2.09 -2.50", "Al -4.40 2.12 -2.49", "Al -1.44 0.01 -4.53", "Al -1.42 2.15 -2.55", "Al 1.55 -2.11 -2.51", "Al 1.54 2.12 -2.51", "Al -1.42 -2.14 -2.55", "Al -4.40 0.01 -4.59", "Al 1.56 0.01 -4.57", "Ru -5.88 0.01 -2.53", "Ru 3.02 0.01 -2.47", "Ru -2.93 -2.08 -4.59", "Ru -2.93 2.11 -4.59", "Ru 0.06 -2.07 -4.59", "Ru 0.06 2.09 -4.59"]}, "run_times": ["the ground state of a slab in VASP, in PBEsol and then RPBE and then r²SCAN (67 atoms): 698 s on 16 vCPUs (AMD EPYC).", "a core hole of a slab in VASP, in PBEsol and then RPBE and then r²SCAN, 4 runs (67 atoms): 625 to 725 s each on 16 vCPUs (AMD EPYC, Intel Xeon)."]}